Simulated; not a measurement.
{"material": "ScSi on 4H-SiC(000-1)", "family": "contacts to silicon carbide", "design": {"semiconductor": "4H-SiC", "face": "(000-1)", "contact": "ScSi"}, "name": "ScSi on 4H-SiC(000-1)", "semiconductor": "4H-SiC", "semiconductor_face": "(000-1)", "contact": "ScSi", "contact_structure": "CrB type", "contact_space_group": "Cmcm", "spin": "none, so any magnetic order is left out", "terminating_element": null, "segregated_element": null, "method": "Periodic cells of alternating semiconductor and contact, each with two interfaces and its own orientation of the contact, which takes the strain. The learned potential PET-MAD chose each cell's endings and arrangement. Our DFT code then relaxed all but the semiconductor's middle in r²SCAN (PAW, 480 eV). A barrier joins r²SCAN's Fermi level to the bulk's HSE06 band edges through the electrostatic potential in that middle, with spin–orbit coupling in the valence edge. It is the named face's, and the interface energy is the mean of that face's and the opposite one's. The interface energy is against the bulk semiconductor and the strained contact, whose strain energy is the learned potential's, at the chemical potentials given, which are in the middle of any range that is left free, and against the pure element for any added atoms. That with no reservoir has each cell at the potentials that favour it least, of those that the two crystals allow. A relaxation has settled once its forces are under 0.12 eV/Å and the next step promises under 0.03 eV, or once they are under 0.35 eV/Å and two steps have gained under 0.03 eV.", "check_against_measurements": {"summary": "This method failed its comparison with measurements on such contacts. Against 8 published barriers of cleanly laid or reacted contacts on bare 6H-SiC, it was 0.39 eV off (root mean square), and 0.18 eV too high on average. Seven more, on oxygen-covered 3C-SiC, were 0.71 eV too low. Over all 15, the difference between two contacts was 0.51 eV off, which is worse than the 0.41 eV of predicting none, and had the right sign in only 12 of 23 pairs that differ by 0.2 eV or more. Most compounds, and interface energies, are unchecked. The calculated gaps are 0.11 to 0.14 eV under the measured ones in Hara's thesis (Kyoto University). So these values are this method's, and aren't known to be a real contact's.", "properties": {}}, "notes": ["on this polar face the barrier is rough, as the potential's slope in the semiconductor's middle is followed in a straight line to the face", "every interface is clean and at 0 K; the search lets the outer 3 to 4 Å of each crystal mix, which for a reactive metal can take up most or all of the contact, as that may be only 11 Å thick", "the search is short and can miss the lowest arrangement, and the barriers have no image lowering or band bending", "the k-mesh is shifted to leave out the zone's centre, so states at a band's very edge aren't sampled; a negative barrier means that the Fermi level lies in the band, and its size is rough", "VASP supplied the band edges' small steps from the k-mesh to the true extrema, and the spin–orbit shift", "the search could add or remove outer atoms, so the element that meets the contact needn't be the one that usually ends this face"], "electron_barrier_eV": 1.83, "hole_barrier_eV": 1.31, "hse06_band_gap_eV": 3.14, "interface_energy_J_per_m2": 1.97, "interface_energy_with_no_reservoir_J_per_m2": 2.02, "values_are": "means over the cells", "cells_without_a_result": 0, "barrier_standard_error_eV": 0.23, "barrier_standard_error_is": "from these cells' scatter", "chemical_potentials_against_the_elements_eV": {"Si": -0.36, "C": -0.36, "Sc": -1.42}, "cells": [{"contact_face": "(010)", "contact_strains_percent": [1.9, -3.8], "area_angstrom2": 57.4, "formula": "C58Sc28Si84", "electron_barrier_eV": 2.19, "hole_barrier_eV": 0.95, "interface_energy_J_per_m2": 2.01, "rough_electron_barrier_at_the_opposite_face_eV": 1.04, "k_mesh": [4, 4, 1], "largest_force_eV_per_angstrom": 0.07, "relaxation_settled": true, "thickest_mixed_layer_angstrom": 0.0, "contact_atoms": 56, "contact_atoms_over_3.6_angstrom_from_the_semiconductors": 40, "structure_from_the_learned_potential": {"lattice_angstrom": [[6.152, 5.327, 0.0], [-7.689, 2.664, 0.0], [3.637, 2.127, 38.314]], "species": ["Sc", "Sc", "Sc", "Sc", "Sc", "Sc", "Sc", "Sc", "Si", "Si", "Si", "Si", "C", "C", "Si", "Si", "Si", "Si", "Si", "Si", "C", "C", "C", "C", "C", "C", "C", "Si", "Si", "Si", "Si", "Si", "Si", "Si", "Si", "C", "C", "C", "C", "C", "C", "C", "Si", "Si", "Si", "Si", "Si", "Si", "Si", "C", "C", "C", "C", "C", "C", "C", "Si", "Si", "Si", "Si", "Si", "Si", "Si", "C", "C", "C", "C", "C", "C", "C", "Si", "Si", "Si", "Si", "Si", "Si", "Si", "C", "C", "C", "C", "C", "C", "C", "Si", "Si", "Si", "Si", "Si", "Si", "Si", "C", "C", "C", "C", "C", "C", "C", "Si", "Si", "Si", "Si", "Si", "Si", "Si", "C", "C", "C", "C", "C", "C", "C", "Si", "Si", "Si", "Si", "Si", "Si", "Si", "C", "C", "C", "C", "C", "C", "C", "Sc", "Sc", "Sc", "Sc", "Si", "Si", "Si", "Si", "Si", "Si", "Si", "Si", "Sc", "Sc", "Sc", "Sc", "Sc", "Sc", "Sc", "Sc", "Si", "Si", "Si", "Si", "Si", "Si", "Si", "Si", "Sc", "Sc", "Sc", "Sc", "Sc", "Sc", "Sc", "Sc", "Si", "Si", "Si", "Si", "Si", "Si", "Si", "Si"], "cartesian_positions_angstrom": [[3.808, 4.822, -13.188], [-1.183, 2.83, -13.025], [-5.044, 4.148, -13.019], [-0.039, 6.15, -12.967], [0.236, 0.455, -10.906], [1.262, 3.889, -10.825], [-2.555, 5.072, -10.752], [-3.676, 1.901, -10.677], [3.818, 4.83, -10.598], [-1.108, 2.726, -10.188], [-5.115, 4.259, -10.179], [-0.072, 6.161, -10.119], [-1.612, 0.968, -9.681], [3.218, 3.318, -9.665], [-0.053, 3.501, -7.927], [1.471, 6.2, -7.925], [3.114, 3.517, -7.854], [-1.546, 0.877, -7.862], [-1.474, 6.228, -7.904], [-6.102, 3.583, -7.879], [1.524, 4.41, -7.323], [-3.104, 1.767, -7.286], [-1.544, 4.444, -7.27], [4.64, 4.432, -7.269], [0.004, 1.754, -7.249], [0.014, 7.135, -7.221], [-4.589, 4.438, -7.187], [-3.089, 3.552, -7.927], [0.006, 1.777, -5.35], [1.529, 4.439, -5.378], [-4.607, 4.438, -5.321], [4.626, 4.44, -5.359], [-3.09, 1.779, -5.363], [-1.541, 4.443, -5.357], [0.002, 7.114, -5.333], [-6.151, 3.557, -4.708], [3.075, 3.562, -4.734], [-3.07, 3.548, -4.718], [-1.535, 6.215, -4.723], [-1.542, 0.892, -4.739], [-0.001, 3.554, -4.736], [1.535, 6.211, -4.733], [-6.152, 3.552, -2.832], [3.076, 3.552, -2.832], [-3.076, 3.552, -2.832], [-1.538, 6.215, -2.832], [-1.538, 0.888, -2.832], [0.0, 3.552, -2.832], [1.538, 6.215, -2.832], [-4.614, 2.664, -2.209], [-3.076, 5.327, -2.209], [-1.538, 2.664, -2.209], [0.0, 5.327, -2.209], [0.0, 0.0, -2.209], [1.538, 2.664, -2.209], [3.076, 5.327, -2.209], [-4.614, 2.664, -0.315], [-3.076, 5.327, -0.315], [-1.538, 2.664, -0.315], [0.0, 5.327, -0.315], [0.0, 0.0, -0.315], [1.538, 2.664, -0.315], [3.076, 5.327, -0.315], [-6.152, 3.552, 0.315], [3.076, 3.552, 0.315], [-3.076, 3.552, 0.315], [-1.538, 6.215, 0.315], [-1.538, 0.888, 0.315], [0.0, 3.552, 0.315], [1.538, 6.215, 0.315], [-6.152, 3.552, 2.203], [3.076, 3.552, 2.203], [-3.076, 3.552, 2.203], [-1.538, 6.215, 2.203], [-1.538, 0.888, 2.203], [0.0, 3.552, 2.203], [1.538, 6.215, 2.203], [0.0, 1.776, 2.826], [1.538, 4.44, 2.826], [-4.614, 4.44, 2.826], [4.614, 4.44, 2.826], [-3.076, 1.776, 2.826], [-1.538, 4.44, 2.826], [0.0, 7.103, 2.826], [0.001, 1.777, 4.726], [1.539, 4.442, 4.728], [-4.613, 4.436, 4.727], [4.614, 4.438, 4.727], [-3.077, 1.778, 4.728], [-1.541, 4.439, 4.726], [-0.001, 7.1, 4.727], [-6.152, 3.546, 5.35], [3.078, 3.548, 5.352], [-3.076, 3.552, 5.361], [-1.54, 6.211, 5.357], [-1.538, 0.889, 5.348], [-0.002, 3.555, 5.348], [1.537, 6.218, 5.358], [-1.54, 0.888, 7.242], [-0.006, 3.564, 7.242], [-6.153, 3.539, 7.247], [3.077, 3.541, 7.249], [-1.536, 6.202, 7.259], [1.538, 6.225, 7.261], [-3.072, 3.549, 7.268], [1.519, 2.656, 7.823], [3.075, 5.319, 7.835], [-1.547, 7.978, 7.844], [-1.527, 2.662, 7.86], [0.007, 5.334, 7.876], [-3.073, 5.32, 7.888], [-4.61, 2.675, 7.886], [1.479, 2.628, 9.714], [3.07, 5.269, 9.743], [6.097, 5.312, 9.747], [-1.491, 2.648, 9.786], [-3.116, 5.335, 9.821], [0.058, 5.369, 9.817], [-4.612, 2.707, 9.832], [3.003, 3.507, 10.347], [-6.212, 3.549, 10.386], [-1.568, 0.861, 10.384], [1.604, 6.252, 10.389], [0.018, 3.596, 10.435], [-3.014, 3.532, 10.445], [-1.524, 6.219, 10.446], [-3.054, 1.466, 12.056], [-1.652, 4.55, 12.059], [1.821, 3.309, 12.274], [-6.921, 2.54, 12.322], [4.371, 4.262, 13.241], [-4.425, 3.652, 13.27], [-0.589, 2.243, 13.281], [0.616, 5.621, 13.291], [-0.043, 3.949, 14.808], [-5.059, 1.986, 14.813], [-1.204, 0.602, 14.814], [-3.916, 5.307, 14.84], [-2.541, 2.968, 15.294], [2.459, 4.974, 15.303], [-1.4, 6.273, 15.311], [1.292, 1.621, 15.333], [-1.206, 0.624, 17.556], [-5.048, 1.954, 17.557], [-0.052, 3.952, 17.556], [-3.895, 5.285, 17.563], [-2.55, 2.953, 18.122], [1.293, 1.62, 18.13], [-1.395, 6.284, 18.124], [2.445, 4.951, 18.126], [-3.129, 1.287, 19.728], [-6.973, 2.62, 19.731], [-1.973, 4.618, 19.728], [1.869, 3.286, 19.731], [-4.472, 3.617, 20.327], [-0.632, 2.288, 20.332], [4.369, 4.286, 20.328], [0.524, 5.616, 20.337], [-3.13, 1.285, 22.494], [-6.974, 2.616, 22.484], [-1.973, 4.621, 22.492], [1.871, 3.29, 22.484], [-4.463, 3.601, 23.08], [-0.643, 2.302, 23.095], [4.372, 4.29, 23.077], [0.522, 5.613, 23.109], [-5.051, 1.946, 24.719], [-1.215, 0.621, 24.688], [-3.891, 5.284, 24.659], [-0.057, 3.961, 24.739]]}, "structure_relaxed_in_r2scan": {"lattice_angstrom": [[6.152, 5.327, 0.0], [-7.689, 2.664, 0.0], [3.621, 2.126, 38.31]], "species": ["Sc", "Sc", "Sc", "Sc", "Sc", "Sc", "Sc", "Sc", "Si", "Si", "Si", "Si", "C", "C", "Si", "Si", "Si", "Si", "Si", "Si", "C", "C", "C", "C", "C", "C", "C", "Si", "Si", "Si", "Si", "Si", "Si", "Si", "Si", "C", "C", "C", "C", "C", "C", "C", "Si", "Si", "Si", "Si", "Si", "Si", "Si", "C", "C", "C", "C", "C", "C", "C", "Si", "Si", "Si", "Si", "Si", "Si", "Si", "C", "C", "C", "C", "C", "C", "C", "Si", "Si", "Si", "Si", "Si", "Si", "Si", "C", "C", "C", "C", "C", "C", "C", "Si", "Si", "Si", "Si", "Si", "Si", "Si", "C", "C", "C", "C", "C", "C", "C", "Si", "Si", "Si", "Si", "Si", "Si", "Si", "C", "C", "C", "C", "C", "C", "C", "Si", "Si", "Si", "Si", "Si", "Si", "Si", "C", "C", "C", "C", "C", "C", "C", "Sc", "Sc", "Sc", "Sc", "Si", "Si", "Si", "Si", "Si", "Si", "Si", "Si", "Sc", "Sc", "Sc", "Sc", "Sc", "Sc", "Sc", "Sc", "Si", "Si", "Si", "Si", "Si", "Si", "Si", "Si", "Sc", "Sc", "Sc", "Sc", "Sc", "Sc", "Sc", "Sc", "Si", "Si", "Si", "Si", "Si", "Si", "Si", "Si"], "cartesian_positions_angstrom": [[3.821, 4.817, -13.189], [-1.174, 2.827, -13.016], [-5.021, 4.144, -13.016], [-0.019, 6.149, -12.971], [0.243, 0.459, -10.898], [1.284, 3.863, -10.825], [-2.545, 5.058, -10.708], [-3.633, 1.92, -10.652], [3.837, 4.828, -10.603], [-1.081, 2.718, -10.173], [-5.094, 4.249, -10.165], [-0.025, 6.156, -10.161], [-1.596, 0.956, -9.684], [3.234, 3.322, -9.678], [-0.062, 3.501, -7.92], [1.475, 6.216, -7.928], [3.107, 3.519, -7.856], [-1.547, 0.871, -7.852], [-1.487, 6.214, -7.904], [-6.115, 3.582, -7.874], [1.517, 4.417, -7.335], [-3.101, 1.766, -7.279], [-1.545, 4.439, -7.265], [4.634, 4.426, -7.261], [0.0, 1.756, -7.246], [0.0, 7.135, -7.232], [-4.6, 4.438, -7.194], [-3.093, 3.552, -7.935], [0.004, 1.775, -5.348], [1.526, 4.437, -5.38], [-4.61, 4.438, -5.327], [4.622, 4.436, -5.356], [-3.092, 1.778, -5.362], [-1.542, 4.441, -5.356], [-0.002, 7.115, -5.338], [-6.152, 3.556, -4.711], [3.071, 3.56, -4.735], [-3.073, 3.548, -4.721], [-1.537, 6.215, -4.725], [-1.543, 0.889, -4.737], [-0.001, 3.552, -4.736], [1.532, 6.21, -4.737], [-6.152, 3.552, -2.832], [3.076, 3.552, -2.832], [-3.076, 3.552, -2.832], [-1.538, 6.215, -2.832], [-1.538, 0.888, -2.832], [0.0, 3.552, -2.832], [1.538, 6.215, -2.832], [-4.614, 2.664, -2.209], [-3.076, 5.327, -2.209], [-1.538, 2.664, -2.209], [0.0, 5.327, -2.209], [0.0, 0.0, -2.209], [1.538, 2.664, -2.209], [3.076, 5.327, -2.209], [-4.614, 2.664, -0.315], [-3.076, 5.327, -0.315], [-1.538, 2.664, -0.315], [0.0, 5.327, -0.315], [0.0, 0.0, -0.315], [1.538, 2.664, -0.315], [3.076, 5.327, -0.315], [-6.152, 3.552, 0.315], [3.076, 3.552, 0.315], [-3.076, 3.552, 0.315], [-1.538, 6.215, 0.315], [-1.538, 0.888, 0.315], [0.0, 3.552, 0.315], [1.538, 6.215, 0.315], [-6.152, 3.552, 2.203], [3.076, 3.552, 2.203], [-3.076, 3.552, 2.203], [-1.538, 6.215, 2.203], [-1.538, 0.888, 2.203], [0.0, 3.552, 2.203], [1.538, 6.215, 2.203], [0.0, 1.776, 2.826], [1.538, 4.44, 2.826], [-4.614, 4.44, 2.826], [4.614, 4.44, 2.826], [-3.076, 1.776, 2.826], [-1.538, 4.44, 2.826], [0.0, 7.103, 2.826], [0.002, 1.78, 4.722], [1.54, 4.445, 4.726], [-4.609, 4.44, 4.725], [4.618, 4.442, 4.724], [-3.076, 1.78, 4.726], [-1.539, 4.442, 4.722], [0.001, 7.103, 4.723], [-6.149, 3.551, 5.343], [3.081, 3.552, 5.349], [-3.072, 3.554, 5.358], [-1.536, 6.214, 5.352], [-1.536, 0.894, 5.344], [-0.001, 3.56, 5.343], [1.539, 6.222, 5.356], [-1.536, 0.894, 7.232], [-0.003, 3.569, 7.231], [-6.149, 3.548, 7.231], [3.082, 3.551, 7.24], [-1.533, 6.209, 7.247], [1.54, 6.231, 7.256], [-3.068, 3.555, 7.259], [1.524, 2.667, 7.815], [3.081, 5.332, 7.84], [-1.542, 7.987, 7.836], [-1.521, 2.667, 7.863], [0.008, 5.338, 7.874], [-3.067, 5.327, 7.881], [-4.608, 2.684, 7.876], [1.495, 2.634, 9.685], [3.076, 5.271, 9.739], [6.109, 5.328, 9.716], [-1.485, 2.649, 9.777], [-3.113, 5.344, 9.794], [0.052, 5.371, 9.798], [-4.618, 2.711, 9.802], [3.018, 3.51, 10.343], [-6.201, 3.566, 10.383], [-1.55, 0.862, 10.392], [1.591, 6.258, 10.378], [0.025, 3.598, 10.44], [-3.016, 3.532, 10.436], [-1.521, 6.232, 10.443], [-3.095, 1.496, 11.986], [-1.692, 4.548, 12.005], [1.785, 3.274, 12.21], [-6.967, 2.514, 12.255], [4.349, 4.272, 13.285], [-4.454, 3.623, 13.316], [-0.619, 2.233, 13.309], [0.594, 5.606, 13.312], [-0.042, 3.936, 14.848], [-5.057, 1.957, 14.857], [-1.204, 0.59, 14.873], [-3.905, 5.287, 14.868], [-2.542, 2.945, 15.315], [2.453, 4.954, 15.321], [-1.4, 6.26, 15.329], [1.284, 1.607, 15.342], [-1.208, 0.61, 17.602], [-5.051, 1.944, 17.595], [-0.053, 3.942, 17.596], [-3.899, 5.275, 17.598], [-2.553, 2.945, 18.127], [1.294, 1.611, 18.132], [-1.397, 6.272, 18.129], [2.445, 4.942, 18.127], [-3.133, 1.28, 19.753], [-6.972, 2.611, 19.758], [-1.974, 4.61, 19.756], [1.864, 3.279, 19.755], [-4.474, 3.609, 20.325], [-0.632, 2.282, 20.329], [4.368, 4.279, 20.324], [0.522, 5.607, 20.33], [-3.131, 1.278, 22.518], [-6.975, 2.61, 22.515], [-1.973, 4.617, 22.52], [1.871, 3.284, 22.512], [-4.462, 3.591, 23.093], [-0.642, 2.301, 23.108], [4.368, 4.285, 23.081], [0.523, 5.609, 23.124], [-5.049, 1.942, 24.744], [-1.215, 0.608, 24.708], [-3.89, 5.285, 24.678], [-0.055, 3.955, 24.756]]}}, {"contact_face": "(111)", "contact_strains_percent": [4.0, -0.7], "area_angstrom2": 57.4, "formula": "C63Sc20Si83", "electron_barrier_eV": 2.15, "hole_barrier_eV": 0.99, "interface_energy_J_per_m2": 1.93, "rough_electron_barrier_at_the_opposite_face_eV": 1.12, "k_mesh": [6, 4, 1], "largest_force_eV_per_angstrom": 0.088, "relaxation_settled": true, "thickest_mixed_layer_angstrom": 0.0, "contact_atoms": 40, "contact_atoms_over_3.6_angstrom_from_the_semiconductors": 24, "structure_from_the_learned_potential": {"lattice_angstrom": [[4.614, 2.664, 0.0], [-7.689, 7.991, 0.0], [-1.34, 4.054, 35.826]], "species": ["Sc", "Sc", "Sc", "Sc", "Si", "Si", "Si", "Si", "Sc", "Sc", "Sc", "Sc", "Si", "Si", "Si", "Si", "Si", "Si", "Si", "Si", "Si", "C", "C", "C", "C", "C", "C", "C", "Si", "Si", "Si", "Si", "Si", "Si", "Si", "C", "C", "C", "C", "C", "C", "C", "Si", "Si", "Si", "Si", "Si", "Si", "Si", "C", "C", "C", "C", "C", "C", "C", "Si", "Si", "Si", "Si", "Si", "Si", "Si", "C", "C", "C", "C", "C", "C", "C", "Si", "Si", "Si", "Si", "Si", "Si", "Si", "C", "C", "C", "C", "C", "C", "C", "Si", "Si", "Si", "Si", "Si", "Si", "Si", "C", "C", "C", "C", "C", "C", "C", "Si", "Si", "Si", "Si", "Si", "Si", "Si", "C", "C", "C", "C", "C", "C", "C", "Si", "Si", "Si", "Si", "Si", "Si", "Si", "C", "C", "C", "C", "C", "C", "C", "Si", "Si", "Si", "Si", "Si", "Si", "Si", "C", "C", "C", "C", "C", "C", "C", "Si", "Si", "Sc", "Si", "Sc", "Sc", "Sc", "Si", "Si", "Si", "Sc", "Sc", "Sc", "Si", "Si", "Sc", "Si", "Si", "Sc", "Sc", "Sc", "Sc", "Si", "Si", "Si", "Si"], "cartesian_positions_angstrom": [[-5.715, 6.166, -15.804], [0.554, 3.562, -15.681], [3.843, 3.081, -15.236], [-2.347, 5.71, -15.24], [-3.73, 8.18, -15.097], [-2.088, 2.925, -15.041], [-4.548, 6.691, -13.351], [1.922, 4.166, -13.133], [1.964, 1.3, -13.114], [0.252, 6.551, -13.116], [-2.626, 8.673, -12.667], [-0.638, 3.452, -12.648], [-0.542, 0.537, -12.628], [-2.445, 5.838, -12.553], [1.519, 2.678, -10.47], [-4.607, 7.992, -10.462], [-0.043, 5.362, -10.424], [-0.028, 0.048, -10.389], [-1.428, 7.931, -10.377], [-3.023, 5.355, -10.333], [-1.614, 2.629, -10.328], [-3.035, 8.879, -9.876], [-0.033, 3.552, -9.833], [1.543, 0.904, -9.813], [-3.113, 3.562, -9.746], [-4.572, 6.245, -9.759], [3.03, 3.535, -9.73], [-1.509, 6.217, -9.652], [-3.06, 8.875, -7.913], [-6.147, 8.883, -7.897], [-0.015, 3.552, -7.896], [-4.598, 6.23, -7.862], [3.059, 3.545, -7.857], [-3.09, 3.557, -7.852], [-1.526, 6.219, -7.81], [-6.152, 7.109, -7.277], [-0.0, 1.776, -7.277], [-4.605, 9.754, -7.274], [1.52, 4.438, -7.256], [-3.071, 7.122, -7.243], [-1.54, 4.431, -7.24], [0.006, 7.124, -7.224], [0.002, 1.778, -5.364], [-6.153, 7.108, -5.361], [-4.61, 9.762, -5.363], [0.005, 7.113, -5.337], [-3.075, 7.114, -5.346], [1.531, 4.438, -5.352], [-1.537, 4.434, -5.344], [1.538, 0.89, -4.732], [-4.614, 6.226, -4.722], [-3.073, 8.886, -4.723], [-3.076, 3.549, -4.718], [-1.537, 6.216, -4.723], [3.076, 3.55, -4.735], [-0.001, 3.547, -4.721], [1.538, 0.888, -2.832], [-4.614, 6.215, -2.832], [-3.076, 8.879, -2.832], [-3.076, 3.552, -2.832], [-1.538, 6.215, -2.832], [3.076, 3.552, -2.832], [0.0, 3.552, -2.832], [-4.614, 7.991, -2.209], [-3.076, 5.327, -2.209], [-1.538, 7.991, -2.209], [-1.538, 2.664, -2.209], [0.0, 5.327, -2.209], [0.0, 0.0, -2.209], [1.538, 2.664, -2.209], [-4.614, 7.991, -0.315], [-3.076, 5.327, -0.315], [-1.538, 7.991, -0.315], [-1.538, 2.664, -0.315], [0.0, 5.327, -0.315], [0.0, 0.0, -0.315], [1.538, 2.664, -0.315], [1.538, 0.888, 0.315], [-4.614, 6.215, 0.315], [-3.076, 8.879, 0.315], [-3.076, 3.552, 0.315], [-1.538, 6.215, 0.315], [3.076, 3.552, 0.315], [0.0, 3.552, 0.315], [1.538, 0.888, 2.203], [-4.614, 6.215, 2.203], [-3.076, 8.879, 2.203], [-3.076, 3.552, 2.203], [-1.538, 6.215, 2.203], [3.076, 3.552, 2.203], [0.0, 3.552, 2.203], [0.0, 1.776, 2.826], [-6.152, 7.103, 2.826], [-4.614, 9.767, 2.826], [0.0, 7.103, 2.826], [-3.076, 7.103, 2.826], [1.538, 4.44, 2.826], [-1.538, 4.44, 2.826], [-0.0, 1.777, 4.725], [-6.152, 7.104, 4.724], [-4.611, 9.765, 4.722], [-0.001, 7.101, 4.724], [-3.075, 7.101, 4.724], [1.537, 4.442, 4.724], [-1.539, 4.439, 4.73], [1.538, 0.894, 5.352], [-4.615, 6.214, 5.344], [-3.076, 8.878, 5.353], [-3.079, 3.548, 5.359], [-1.537, 6.212, 5.356], [3.073, 3.549, 5.352], [0.004, 3.552, 5.361], [3.082, 3.551, 7.241], [1.543, 0.891, 7.244], [-4.62, 6.208, 7.237], [-3.076, 8.869, 7.251], [0.004, 3.561, 7.258], [-1.539, 6.206, 7.256], [-3.089, 3.548, 7.261], [-1.53, 2.659, 7.847], [0.004, 0.006, 7.848], [-4.624, 7.983, 7.85], [-3.084, 5.325, 7.852], [-1.535, 7.981, 7.852], [1.546, 2.67, 7.898], [-0.01, 5.32, 7.906], [-1.519, 2.672, 9.732], [-3.048, 10.622, 9.743], [-4.6, 7.948, 9.764], [-3.13, 5.313, 9.761], [-1.538, 8.015, 9.772], [1.519, 2.653, 9.807], [0.028, 5.321, 9.852], [-3.084, 8.87, 10.301], [-3.045, 3.545, 10.357], [-1.581, 6.207, 10.373], [-6.13, 8.865, 10.408], [3.108, 3.554, 10.41], [-4.624, 6.201, 10.416], [-0.014, 3.54, 10.485], [-1.964, 6.609, 12.193], [-0.933, 1.175, 12.23], [-1.909, 3.898, 12.243], [-6.298, 8.479, 12.388], [-3.526, 9.06, 12.422], [1.108, 3.326, 12.666], [-4.788, 6.049, 12.725], [0.034, 5.852, 13.196], [-2.313, 9.595, 14.795], [-0.776, 4.284, 14.8], [-0.626, 1.417, 14.846], [-2.132, 6.799, 14.916], [-4.982, 8.936, 15.365], [1.369, 3.464, 15.554], [-4.765, 6.166, 15.59], [-3.38, 3.65, 15.522], [0.609, 1.966, 17.291], [-0.895, 7.311, 17.362], [-2.257, 9.811, 17.502], [-0.713, 4.485, 17.522], [2.595, 4.036, 17.985], [-3.536, 6.711, 18.04], [-4.904, 9.21, 18.152], [-3.342, 3.896, 18.215], [-5.648, 7.727, 19.943], [0.501, 5.07, 19.93]]}, "structure_relaxed_in_r2scan": {"lattice_angstrom": [[4.614, 2.664, 0.0], [-7.689, 7.991, 0.0], [-1.356, 4.056, 35.812]], "species": ["Sc", "Sc", "Sc", "Sc", "Si", "Si", "Si", "Si", "Sc", "Sc", "Sc", "Sc", "Si", "Si", "Si", "Si", "Si", "Si", "Si", "Si", "Si", "C", "C", "C", "C", "C", "C", "C", "Si", "Si", "Si", "Si", "Si", "Si", "Si", "C", "C", "C", "C", "C", "C", "C", "Si", "Si", "Si", "Si", "Si", "Si", "Si", "C", "C", "C", "C", "C", "C", "C", "Si", "Si", "Si", "Si", "Si", "Si", "Si", "C", "C", "C", "C", "C", "C", "C", "Si", "Si", "Si", "Si", "Si", "Si", "Si", "C", "C", "C", "C", "C", "C", "C", "Si", "Si", "Si", "Si", "Si", "Si", "Si", "C", "C", "C", "C", "C", "C", "C", "Si", "Si", "Si", "Si", "Si", "Si", "Si", "C", "C", "C", "C", "C", "C", "C", "Si", "Si", "Si", "Si", "Si", "Si", "Si", "C", "C", "C", "C", "C", "C", "C", "Si", "Si", "Si", "Si", "Si", "Si", "Si", "C", "C", "C", "C", "C", "C", "C", "Si", "Si", "Sc", "Si", "Sc", "Sc", "Sc", "Si", "Si", "Si", "Sc", "Sc", "Sc", "Si", "Si", "Sc", "Si", "Si", "Sc", "Sc", "Sc", "Sc", "Si", "Si", "Si", "Si"], "cartesian_positions_angstrom": [[-5.676, 6.156, -15.788], [0.576, 3.551, -15.699], [3.847, 3.065, -15.228], [-2.348, 5.694, -15.218], [-3.722, 8.165, -15.053], [-2.047, 2.928, -15.016], [-4.579, 6.685, -13.301], [1.922, 4.153, -13.18], [1.992, 1.319, -13.139], [0.279, 6.548, -13.121], [-2.664, 8.702, -12.607], [-0.638, 3.478, -12.634], [-0.525, 0.596, -12.632], [-2.447, 5.877, -12.557], [1.523, 2.647, -10.466], [-4.625, 8.0, -10.478], [-0.035, 5.369, -10.434], [-0.032, 0.04, -10.38], [-1.42, 7.916, -10.398], [-3.026, 5.365, -10.33], [-1.622, 2.626, -10.34], [-3.042, 8.873, -9.881], [-0.026, 3.546, -9.848], [1.527, 0.884, -9.782], [-3.104, 3.568, -9.742], [-4.578, 6.246, -9.761], [3.024, 3.533, -9.728], [-1.51, 6.209, -9.645], [-3.062, 8.871, -7.918], [-6.153, 8.879, -7.887], [-0.016, 3.549, -7.904], [-4.603, 6.232, -7.871], [3.051, 3.545, -7.857], [-3.092, 3.558, -7.852], [-1.525, 6.218, -7.811], [-6.154, 7.105, -7.269], [-0.008, 1.777, -7.272], [-4.606, 9.754, -7.271], [1.515, 4.438, -7.254], [-3.072, 7.118, -7.243], [-1.539, 4.428, -7.239], [0.006, 7.124, -7.222], [-0.002, 1.778, -5.363], [-6.155, 7.104, -5.361], [-4.61, 9.761, -5.362], [0.003, 7.113, -5.338], [-3.078, 7.114, -5.348], [1.527, 4.438, -5.352], [-1.537, 4.433, -5.345], [1.536, 0.889, -4.735], [-4.616, 6.223, -4.722], [-3.074, 8.884, -4.723], [-3.077, 3.55, -4.72], [-1.539, 6.216, -4.725], [3.074, 3.551, -4.736], [-0.002, 3.548, -4.722], [1.538, 0.888, -2.832], [-4.614, 6.215, -2.832], [-3.076, 8.879, -2.832], [-3.076, 3.552, -2.832], [-1.538, 6.215, -2.832], [3.076, 3.552, -2.832], [0.0, 3.552, -2.832], [-4.614, 7.991, -2.209], [-3.076, 5.327, -2.209], [-1.538, 7.991, -2.209], [-1.538, 2.664, -2.209], [0.0, 5.327, -2.209], [0.0, 0.0, -2.209], [1.538, 2.664, -2.209], [-4.614, 7.991, -0.315], [-3.076, 5.327, -0.315], [-1.538, 7.991, -0.315], [-1.538, 2.664, -0.315], [0.0, 5.327, -0.315], [0.0, 0.0, -0.315], [1.538, 2.664, -0.315], [1.538, 0.888, 0.315], [-4.614, 6.215, 0.315], [-3.076, 8.879, 0.315], [-3.076, 3.552, 0.315], [-1.538, 6.215, 0.315], [3.076, 3.552, 0.315], [0.0, 3.552, 0.315], [1.538, 0.888, 2.203], [-4.614, 6.215, 2.203], [-3.076, 8.879, 2.203], [-3.076, 3.552, 2.203], [-1.538, 6.215, 2.203], [3.076, 3.552, 2.203], [0.0, 3.552, 2.203], [0.0, 1.776, 2.826], [-6.152, 7.103, 2.826], [-4.614, 9.767, 2.826], [0.0, 7.103, 2.826], [-3.076, 7.103, 2.826], [1.538, 4.44, 2.826], [-1.538, 4.44, 2.826], [-0.0, 1.778, 4.728], [-6.151, 7.106, 4.725], [-4.612, 9.767, 4.724], [-0.0, 7.102, 4.725], [-3.073, 7.104, 4.725], [1.538, 4.441, 4.726], [-1.538, 4.439, 4.73], [1.538, 0.896, 5.353], [-4.613, 6.218, 5.34], [-3.075, 8.882, 5.351], [-3.077, 3.549, 5.356], [-1.536, 6.213, 5.352], [3.074, 3.55, 5.353], [0.005, 3.553, 5.359], [3.083, 3.555, 7.244], [1.545, 0.894, 7.247], [-4.616, 6.216, 7.231], [-3.072, 8.875, 7.247], [0.008, 3.566, 7.256], [-1.535, 6.213, 7.251], [-3.085, 3.555, 7.256], [-1.527, 2.666, 7.848], [0.007, 0.01, 7.854], [-4.619, 7.991, 7.853], [-3.082, 5.332, 7.847], [-1.529, 7.991, 7.848], [1.546, 2.675, 7.897], [-0.004, 5.326, 7.9], [-1.521, 2.677, 9.729], [-3.046, 10.622, 9.745], [-4.596, 7.957, 9.762], [-3.12, 5.32, 9.75], [-1.53, 8.023, 9.756], [1.525, 2.658, 9.808], [0.026, 5.328, 9.838], [-3.072, 8.87, 10.315], [-3.048, 3.555, 10.359], [-1.573, 6.222, 10.348], [-6.133, 8.875, 10.412], [3.113, 3.565, 10.409], [-4.615, 6.21, 10.412], [-0.014, 3.547, 10.488], [-1.971, 6.592, 12.171], [-0.933, 1.14, 12.223], [-1.897, 3.869, 12.232], [-6.298, 8.471, 12.405], [-3.528, 9.025, 12.432], [1.094, 3.322, 12.648], [-4.79, 6.024, 12.71], [0.036, 5.831, 13.175], [-2.347, 9.567, 14.801], [-0.788, 4.268, 14.782], [-0.611, 1.435, 14.807], [-2.143, 6.808, 14.86], [-5.014, 8.946, 15.341], [1.376, 3.469, 15.546], [-4.758, 6.167, 15.566], [-3.415, 3.64, 15.506], [0.592, 1.954, 17.285], [-0.914, 7.296, 17.339], [-2.241, 9.801, 17.494], [-0.688, 4.478, 17.503], [2.576, 4.021, 17.989], [-3.564, 6.688, 18.049], [-4.908, 9.204, 18.151], [-3.335, 3.896, 18.196], [-5.662, 7.712, 19.937], [0.497, 5.061, 19.914]]}}, {"contact_face": "(111)", "contact_strains_percent": [5.2, -1.8], "area_angstrom2": 57.4, "formula": "C63Sc20Si82", "electron_barrier_eV": 1.77, "hole_barrier_eV": 1.37, "interface_energy_J_per_m2": 1.91, "rough_electron_barrier_at_the_opposite_face_eV": 1.09, "k_mesh": [6, 4, 1], "largest_force_eV_per_angstrom": 0.101, "relaxation_settled": true, "thickest_mixed_layer_angstrom": 0.0, "contact_atoms": 39, "contact_atoms_over_3.6_angstrom_from_the_semiconductors": 24, "structure_from_the_learned_potential": {"lattice_angstrom": [[4.614, 2.664, 0.0], [-7.689, 7.991, 0.0], [3.442, -0.231, 35.477]], "species": ["Sc", "Sc", "Sc", "Sc", "Si", "Si", "Si", "Sc", "Sc", "Si", "Sc", "Si", "Sc", "Si", "Si", "Si", "Si", "Si", "Si", "Si", "Si", "C", "C", "C", "C", "C", "C", "C", "Si", "Si", "Si", "Si", "Si", "Si", "Si", "C", "C", "C", "C", "C", "C", "C", "Si", "Si", "Si", "Si", "Si", "Si", "Si", "C", "C", "C", "C", "C", "C", "C", "Si", "Si", "Si", "Si", "Si", "Si", "Si", "C", "C", "C", "C", "C", "C", "C", "Si", "Si", "Si", "Si", "Si", "Si", "Si", "C", "C", "C", "C", "C", "C", "C", "Si", "Si", "Si", "Si", "Si", "Si", "Si", "C", "C", "C", "C", "C", "C", "C", "Si", "Si", "Si", "Si", "Si", "Si", "Si", "C", "C", "C", "C", "C", "C", "C", "Si", "Si", "Si", "Si", "Si", "Si", "Si", "C", "C", "C", "C", "C", "C", "C", "Si", "Si", "Si", "Si", "Si", "Si", "Si", "C", "C", "C", "C", "C", "C", "C", "Sc", "Si", "Sc", "Sc", "Si", "Sc", "Si", "Si", "Si", "Sc", "Sc", "Si", "Si", "Sc", "Sc", "Si", "Si", "Sc", "Sc", "Sc", "Sc", "Si", "Si", "Si", "Si"], "cartesian_positions_angstrom": [[4.097, 2.735, -15.64], [0.227, 6.695, -15.541], [0.732, 3.316, -15.199], [-3.083, 7.258, -15.156], [-1.903, 2.521, -15.028], [-5.746, 6.547, -14.987], [-2.779, 9.756, -13.09], [-5.371, 8.837, -13.121], [-1.762, 4.644, -13.035], [0.789, 5.457, -12.855], [3.244, 3.935, -12.642], [0.696, 2.991, -12.603], [-4.822, 5.678, -12.566], [-2.795, 7.455, -12.446], [-7.662, 7.959, -10.474], [-4.57, 7.952, -10.45], [-3.035, 5.285, -10.408], [1.509, 2.697, -10.396], [0.026, 5.354, -10.39], [-1.512, 2.786, -10.381], [-1.641, 7.916, -10.292], [3.102, 3.593, -9.895], [-6.131, 8.874, -9.849], [-4.643, 6.165, -9.852], [-3.108, 8.891, -9.733], [-3.067, 3.56, -9.703], [0.024, 3.598, -9.696], [-1.541, 6.177, -9.697], [3.087, 3.571, -7.921], [-6.146, 8.879, -7.912], [-4.623, 6.2, -7.898], [-3.092, 8.89, -7.858], [0.01, 3.572, -7.834], [-3.074, 3.556, -7.833], [-1.539, 6.199, -7.828], [0.008, 1.773, -7.28], [3.063, 1.797, -7.279], [-6.15, 7.107, -7.278], [-3.093, 7.101, -7.266], [1.559, 4.441, -7.245], [-0.006, 7.107, -7.239], [-1.536, 4.435, -7.212], [0.002, 1.771, -5.363], [-6.149, 7.107, -5.363], [-4.62, 9.776, -5.364], [-0.002, 7.108, -5.342], [-3.085, 7.104, -5.355], [1.549, 4.438, -5.346], [-1.536, 4.438, -5.33], [1.539, 0.889, -4.732], [-4.618, 6.219, -4.722], [-3.079, 8.884, -4.738], [-3.078, 3.55, -4.717], [-1.543, 6.22, -4.72], [3.082, 3.552, -4.723], [0.007, 3.547, -4.724], [1.538, 0.888, -2.832], [-4.614, 6.215, -2.832], [-3.076, 8.879, -2.832], [-3.076, 3.552, -2.832], [-1.538, 6.215, -2.832], [3.076, 3.552, -2.832], [0.0, 3.552, -2.832], [-4.614, 7.991, -2.209], [-3.076, 5.327, -2.209], [-1.538, 7.991, -2.209], [-1.538, 2.664, -2.209], [0.0, 5.327, -2.209], [0.0, 0.0, -2.209], [1.538, 2.664, -2.209], [-4.614, 7.991, -0.315], [-3.076, 5.327, -0.315], [-1.538, 7.991, -0.315], [-1.538, 2.664, -0.315], [0.0, 5.327, -0.315], [0.0, 0.0, -0.315], [1.538, 2.664, -0.315], [1.538, 0.888, 0.315], [-4.614, 6.215, 0.315], [-3.076, 8.879, 0.315], [-3.076, 3.552, 0.315], [-1.538, 6.215, 0.315], [3.076, 3.552, 0.315], [0.0, 3.552, 0.315], [1.538, 0.888, 2.203], [-4.614, 6.215, 2.203], [-3.076, 8.879, 2.203], [-3.076, 3.552, 2.203], [-1.538, 6.215, 2.203], [3.076, 3.552, 2.203], [0.0, 3.552, 2.203], [0.0, 1.776, 2.826], [-6.152, 7.103, 2.826], [-4.614, 9.767, 2.826], [0.0, 7.103, 2.826], [-3.076, 7.103, 2.826], [1.538, 4.44, 2.826], [-1.538, 4.44, 2.826], [-0.001, 1.783, 4.719], [-6.145, 7.098, 4.718], [-4.609, 9.771, 4.713], [-0.003, 7.097, 4.731], [-3.073, 7.094, 4.725], [1.532, 4.443, 4.725], [-1.545, 4.44, 4.733], [1.543, 0.887, 5.326], [-4.609, 6.204, 5.363], [-3.071, 8.87, 5.335], [-3.083, 3.552, 5.373], [-1.539, 6.212, 5.382], [3.073, 3.559, 5.338], [-0.009, 3.56, 5.361], [-6.149, 8.875, 7.202], [-3.071, 8.864, 7.213], [3.061, 3.561, 7.225], [-4.602, 6.196, 7.258], [-0.014, 3.56, 7.259], [-3.073, 3.552, 7.274], [-1.531, 6.215, 7.288], [-3.08, 10.642, 7.776], [1.525, 2.656, 7.813], [-4.61, 7.974, 7.822], [-1.548, 2.669, 7.884], [-1.536, 8.0, 7.89], [0.008, 5.34, 7.926], [-3.061, 5.314, 7.934], [-3.116, 10.624, 9.638], [1.521, 2.682, 9.706], [-4.615, 7.976, 9.712], [-1.564, 8.071, 9.802], [-1.511, 2.632, 9.808], [-0.002, 5.289, 9.85], [-3.001, 5.36, 9.864], [-6.186, 8.859, 10.224], [3.068, 3.517, 10.275], [-3.15, 8.91, 10.384], [0.004, 3.523, 10.397], [-4.564, 6.231, 10.463], [-1.516, 6.296, 10.493], [-3.049, 3.524, 10.579], [-0.13, 7.162, 12.007], [-6.012, 8.914, 12.084], [3.69, 2.744, 12.238], [-3.441, 7.528, 12.328], [-2.423, 3.0, 12.533], [0.32, 3.43, 12.61], [-6.151, 6.757, 12.989], [0.593, 5.775, 14.348], [-3.212, 9.721, 14.624], [-2.03, 4.975, 14.666], [1.832, 1.015, 14.749], [-3.333, 7.42, 15.332], [0.448, 3.443, 15.356], [-0.706, 8.182, 15.208], [3.065, 4.212, 15.153], [-4.985, 7.808, 17.082], [-1.174, 3.85, 17.091], [0.823, 5.735, 17.203], [-3.016, 9.728, 17.297], [1.347, 2.306, 17.75], [-2.489, 6.282, 17.751], [-5.113, 5.515, 17.935], [-1.29, 1.554, 17.905], [-2.128, 8.586, 19.637], [1.664, 4.587, 19.645]]}, "structure_relaxed_in_r2scan": {"lattice_angstrom": [[4.614, 2.664, 0.0], [-7.689, 7.991, 0.0], [3.453, -0.275, 35.477]], "species": ["Sc", "Sc", "Sc", "Sc", "Si", "Si", "Si", "Sc", "Sc", "Si", "Sc", "Si", "Sc", "Si", "Si", "Si", "Si", "Si", "Si", "Si", "Si", "C", "C", "C", "C", "C", "C", "C", "Si", "Si", "Si", "Si", "Si", "Si", "Si", "C", "C", "C", "C", "C", "C", "C", "Si", "Si", "Si", "Si", "Si", "Si", "Si", "C", "C", "C", "C", "C", "C", "C", "Si", "Si", "Si", "Si", "Si", "Si", "Si", "C", "C", "C", "C", "C", "C", "C", "Si", "Si", "Si", "Si", "Si", "Si", "Si", "C", "C", "C", "C", "C", "C", "C", "Si", "Si", "Si", "Si", "Si", "Si", "Si", "C", "C", "C", "C", "C", "C", "C", "Si", "Si", "Si", "Si", "Si", "Si", "Si", "C", "C", "C", "C", "C", "C", "C", "Si", "Si", "Si", "Si", "Si", "Si", "Si", "C", "C", "C", "C", "C", "C", "C", "Si", "Si", "Si", "Si", "Si", "Si", "Si", "C", "C", "C", "C", "C", "C", "C", "Sc", "Si", "Sc", "Sc", "Si", "Sc", "Si", "Si", "Si", "Sc", "Sc", "Si", "Si", "Sc", "Sc", "Si", "Si", "Sc", "Sc", "Sc", "Sc", "Si", "Si", "Si", "Si"], "cartesian_positions_angstrom": [[4.153, 2.726, -15.634], [0.274, 6.7, -15.56], [0.727, 3.331, -15.192], [-3.079, 7.311, -15.149], [-1.894, 2.529, -14.998], [-5.714, 6.587, -14.953], [-2.72, 9.791, -13.085], [-5.271, 8.846, -13.185], [-1.674, 4.633, -12.985], [0.896, 5.46, -12.902], [3.329, 3.97, -12.616], [0.804, 2.994, -12.622], [-4.718, 5.75, -12.546], [-2.65, 7.45, -12.526], [-7.675, 7.943, -10.452], [-4.611, 7.97, -10.482], [-3.024, 5.274, -10.414], [1.488, 2.688, -10.388], [0.002, 5.336, -10.388], [-1.537, 2.804, -10.412], [-1.646, 7.904, -10.306], [3.087, 3.586, -9.893], [-6.159, 8.871, -9.82], [-4.649, 6.167, -9.87], [-3.115, 8.872, -9.735], [-3.095, 3.546, -9.698], [0.006, 3.589, -9.681], [-1.545, 6.18, -9.683], [3.081, 3.572, -7.92], [-6.153, 8.875, -7.904], [-4.628, 6.194, -7.91], [-3.096, 8.881, -7.864], [0.0, 3.566, -7.83], [-3.082, 3.55, -7.836], [-1.543, 6.196, -7.825], [0.001, 1.77, -7.267], [3.062, 1.792, -7.277], [-6.154, 7.099, -7.277], [-3.1, 7.095, -7.262], [1.551, 4.437, -7.237], [-0.01, 7.104, -7.234], [-1.545, 4.432, -7.207], [-0.002, 1.769, -5.36], [-6.151, 7.103, -5.365], [-4.621, 9.775, -5.366], [-0.005, 7.108, -5.342], [-3.089, 7.1, -5.356], [1.545, 4.436, -5.345], [-1.541, 4.436, -5.33], [1.538, 0.887, -4.734], [-4.62, 6.217, -4.721], [-3.08, 8.881, -4.738], [-3.082, 3.549, -4.716], [-1.545, 6.218, -4.721], [3.078, 3.55, -4.721], [0.003, 3.546, -4.723], [1.538, 0.888, -2.832], [-4.614, 6.215, -2.832], [-3.076, 8.879, -2.832], [-3.076, 3.552, -2.832], [-1.538, 6.215, -2.832], [3.076, 3.552, -2.832], [0.0, 3.552, -2.832], [-4.614, 7.991, -2.209], [-3.076, 5.327, -2.209], [-1.538, 7.991, -2.209], [-1.538, 2.664, -2.209], [0.0, 5.327, -2.209], [0.0, 0.0, -2.209], [1.538, 2.664, -2.209], [-4.614, 7.991, -0.315], [-3.076, 5.327, -0.315], [-1.538, 7.991, -0.315], [-1.538, 2.664, -0.315], [0.0, 5.327, -0.315], [0.0, 0.0, -0.315], [1.538, 2.664, -0.315], [1.538, 0.888, 0.315], [-4.614, 6.215, 0.315], [-3.076, 8.879, 0.315], [-3.076, 3.552, 0.315], [-1.538, 6.215, 0.315], [3.076, 3.552, 0.315], [0.0, 3.552, 0.315], [1.538, 0.888, 2.203], [-4.614, 6.215, 2.203], [-3.076, 8.879, 2.203], [-3.076, 3.552, 2.203], [-1.538, 6.215, 2.203], [3.076, 3.552, 2.203], [0.0, 3.552, 2.203], [0.0, 1.776, 2.826], [-6.152, 7.103, 2.826], [-4.614, 9.767, 2.826], [0.0, 7.103, 2.826], [-3.076, 7.103, 2.826], [1.538, 4.44, 2.826], [-1.538, 4.44, 2.826], [-0.006, 1.781, 4.72], [-6.15, 7.097, 4.717], [-4.615, 9.769, 4.714], [-0.006, 7.095, 4.73], [-3.077, 7.093, 4.724], [1.528, 4.442, 4.726], [-1.548, 4.438, 4.732], [1.537, 0.885, 5.325], [-4.613, 6.202, 5.359], [-3.076, 8.87, 5.333], [-3.087, 3.551, 5.371], [-1.544, 6.21, 5.379], [3.068, 3.558, 5.339], [-0.013, 3.559, 5.359], [-6.161, 8.874, 7.202], [-3.082, 8.866, 7.212], [3.05, 3.558, 7.226], [-4.611, 6.199, 7.253], [-0.022, 3.554, 7.259], [-3.081, 3.549, 7.276], [-1.537, 6.213, 7.287], [-3.091, 10.642, 7.781], [1.515, 2.653, 7.814], [-4.622, 7.974, 7.819], [-1.56, 2.665, 7.888], [-1.544, 8.001, 7.882], [-0.001, 5.338, 7.925], [-3.071, 5.314, 7.929], [-3.133, 10.626, 9.64], [1.51, 2.674, 9.705], [-4.631, 7.986, 9.702], [-1.579, 8.062, 9.79], [-1.527, 2.626, 9.816], [-0.016, 5.279, 9.853], [-3.023, 5.362, 9.856], [-6.2, 8.851, 10.228], [3.045, 3.51, 10.29], [-3.16, 8.905, 10.373], [-0.008, 3.518, 10.396], [-4.584, 6.237, 10.456], [-1.54, 6.294, 10.494], [-3.064, 3.526, 10.588], [-0.132, 7.156, 11.965], [-5.965, 8.958, 12.086], [3.754, 2.78, 12.249], [-3.416, 7.551, 12.316], [-2.343, 3.129, 12.554], [0.402, 3.465, 12.61], [-6.12, 6.761, 12.974], [0.625, 5.83, 14.335], [-3.177, 9.754, 14.625], [-1.973, 4.982, 14.682], [1.896, 1.019, 14.708], [-3.306, 7.432, 15.32], [0.501, 3.439, 15.331], [-0.684, 8.222, 15.213], [3.102, 4.261, 15.137], [-4.956, 7.834, 17.088], [-1.128, 3.869, 17.086], [0.886, 5.721, 17.174], [-2.968, 9.712, 17.294], [1.379, 2.336, 17.743], [-2.452, 6.308, 17.751], [-5.056, 5.502, 17.913], [-1.248, 1.533, 17.901], [-2.076, 8.576, 19.607], [1.702, 4.575, 19.679]]}}, {"contact_face": "(001)", "contact_strains_percent": [4.9, -1.0], "area_angstrom2": 41.0, "formula": "C45Sc19Si63", "electron_barrier_eV": 1.2, "hole_barrier_eV": 1.94, "interface_energy_J_per_m2": 2.01, "rough_electron_barrier_at_the_opposite_face_eV": 1.63, "k_mesh": [6, 4, 1], "largest_force_eV_per_angstrom": 0.035, "relaxation_settled": true, "thickest_mixed_layer_angstrom": 0.0, "contact_atoms": 36, "contact_atoms_over_3.6_angstrom_from_the_semiconductors": 27, "structure_from_the_learned_potential": {"lattice_angstrom": [[4.614, 2.664, 0.0], [-6.152, 5.327, 0.0], [2.893, -0.738, 40.007]], "species": ["Sc", "Si", "Sc", "Si", "Sc", "Sc", "Si", "Si", "Si", "Si", "Si", "Si", "Si", "Si", "C", "C", "C", "C", "C", "Si", "Si", "Si", "Si", "Si", "C", "C", "C", "C", "C", "Si", "Si", "Si", "Si", "Si", "C", "C", "C", "C", "C", "Si", "Si", "Si", "Si", "Si", "C", "C", "C", "C", "C", "Si", "Si", "Si", "Si", "Si", "C", "C", "C", "C", "C", "Si", "Si", "Si", "Si", "Si", "C", "C", "C", "C", "C", "Si", "Si", "Si", "Si", "Si", "C", "C", "C", "C", "C", "Si", "Si", "Si", "Si", "Si", "C", "C", "C", "C", "C", "Si", "Si", "Si", "Si", "Si", "C", "C", "C", "C", "C", "Sc", "Sc", "Si", "Sc", "Si", "Sc", "Si", "Sc", "Si", "Si", "Sc", "Sc", "Sc", "Sc", "Si", "Si", "Si", "Si", "Sc", "Sc", "Sc", "Sc", "Si", "Si", "Si", "Si", "Sc", "Sc"], "cartesian_positions_angstrom": [[-1.579, 3.188, -15.104], [1.387, 3.572, -14.947], [-4.636, 5.852, -14.901], [-1.763, 6.316, -14.833], [0.254, 5.397, -13.234], [3.348, 2.952, -13.053], [0.68, 2.327, -12.909], [-2.82, 5.143, -12.893], [-1.525, 3.118, -12.513], [-1.538, 7.965, -10.494], [1.491, 2.66, -10.416], [-3.049, 5.327, -10.409], [0.017, 5.336, -10.418], [-1.55, 2.704, -10.278], [3.059, 3.545, -9.826], [-4.618, 6.204, -9.829], [-1.534, 6.218, -9.768], [0.014, 3.562, -9.717], [-3.084, 3.578, -9.708], [-4.615, 6.212, -7.903], [3.071, 3.543, -7.891], [-1.535, 6.216, -7.883], [0.012, 3.557, -7.846], [-3.078, 3.567, -7.841], [-3.082, 7.101, -7.271], [-0.002, 1.766, -7.27], [-4.621, 4.449, -7.249], [1.549, 4.443, -7.244], [-1.53, 4.448, -7.239], [-0.0, 1.772, -5.36], [-4.618, 4.446, -5.352], [-3.079, 7.104, -5.362], [1.543, 4.441, -5.349], [-1.536, 4.445, -5.348], [1.538, 0.892, -4.724], [-3.077, 3.555, -4.722], [-1.541, 6.22, -4.722], [3.077, 3.55, -4.723], [0.002, 3.549, -4.725], [1.538, 0.888, -2.832], [-3.076, 3.552, -2.832], [-1.538, 6.215, -2.832], [3.076, 3.552, -2.832], [0.0, 3.552, -2.832], [-3.076, 5.327, -2.209], [-1.538, 2.664, -2.209], [0.0, 5.327, -2.209], [0.0, 0.0, -2.209], [1.538, 2.664, -2.209], [-3.076, 5.327, -0.315], [-1.538, 2.664, -0.315], [0.0, 5.327, -0.315], [0.0, 0.0, -0.315], [1.538, 2.664, -0.315], [1.538, 0.888, 0.315], [-3.076, 3.552, 0.315], [-1.538, 6.215, 0.315], [3.076, 3.552, 0.315], [0.0, 3.552, 0.315], [1.538, 0.888, 2.203], [-3.076, 3.552, 2.203], [-1.538, 6.215, 2.203], [3.076, 3.552, 2.203], [0.0, 3.552, 2.203], [0.0, 1.776, 2.826], [-4.614, 4.44, 2.826], [-3.076, 7.103, 2.826], [1.538, 4.44, 2.826], [-1.538, 4.44, 2.826], [0.001, 1.774, 4.722], [-4.614, 4.44, 4.72], [-3.075, 7.102, 4.72], [1.538, 4.439, 4.719], [-1.538, 4.44, 4.721], [1.541, 0.888, 5.357], [-3.078, 3.551, 5.353], [-1.537, 6.216, 5.355], [3.073, 3.549, 5.355], [-0.0, 3.551, 5.353], [-0.002, 3.554, 7.235], [-3.082, 3.549, 7.236], [3.074, 3.545, 7.239], [-1.534, 6.216, 7.24], [-4.607, 6.212, 7.242], [0.004, 0.005, 7.856], [-1.541, 2.66, 7.852], [-3.064, 5.322, 7.868], [-0.005, 5.325, 7.873], [1.53, 2.659, 7.876], [-1.58, 2.651, 9.726], [0.04, 0.056, 9.747], [-3.011, 5.275, 9.766], [1.496, 2.666, 9.77], [-0.02, 5.316, 9.782], [3.064, 3.55, 10.411], [-4.56, 6.182, 10.424], [-1.517, 6.277, 10.426], [-3.08, 3.508, 10.436], [-0.057, 3.533, 10.431], [3.037, 1.792, 11.822], [-4.536, 4.243, 12.145], [0.238, 3.96, 12.375], [-1.759, 2.238, 12.38], [4.219, 2.79, 14.062], [-1.719, 5.059, 14.299], [1.149, 5.574, 14.34], [1.287, 2.455, 14.399], [-2.843, 6.96, 16.017], [0.182, 4.27, 16.102], [-4.595, 4.733, 16.046], [-1.497, 2.011, 16.07], [1.367, 2.48, 17.872], [-1.732, 5.155, 17.872], [4.275, 2.9, 17.872], [1.188, 5.573, 17.875], [-2.864, 6.958, 19.676], [0.206, 4.294, 19.676], [-4.563, 4.714, 19.676], [-1.491, 2.046, 19.68], [1.352, 2.49, 21.488], [-1.727, 5.138, 21.462], [4.277, 2.903, 21.483], [1.188, 5.57, 21.483], [-2.853, 6.907, 23.266], [0.165, 4.312, 23.284], [-4.562, 4.694, 23.284], [-1.517, 2.042, 23.303]]}, "structure_relaxed_in_r2scan": {"lattice_angstrom": [[4.614, 2.664, 0.0], [-6.152, 5.327, 0.0], [2.876, -0.709, 40.033]], "species": ["Sc", "Si", "Sc", "Si", "Sc", "Sc", "Si", "Si", "Si", "Si", "Si", "Si", "Si", "Si", "C", "C", "C", "C", "C", "Si", "Si", "Si", "Si", "Si", "C", "C", "C", "C", "C", "Si", "Si", "Si", "Si", "Si", "C", "C", "C", "C", "C", "Si", "Si", "Si", "Si", "Si", "C", "C", "C", "C", "C", "Si", "Si", "Si", "Si", "Si", "C", "C", "C", "C", "C", "Si", "Si", "Si", "Si", "Si", "C", "C", "C", "C", "C", "Si", "Si", "Si", "Si", "Si", "C", "C", "C", "C", "C", "Si", "Si", "Si", "Si", "Si", "C", "C", "C", "C", "C", "Si", "Si", "Si", "Si", "Si", "C", "C", "C", "C", "C", "Sc", "Sc", "Si", "Sc", "Si", "Sc", "Si", "Sc", "Si", "Si", "Sc", "Sc", "Sc", "Sc", "Si", "Si", "Si", "Si", "Sc", "Sc", "Sc", "Sc", "Si", "Si", "Si", "Si", "Sc", "Sc"], "cartesian_positions_angstrom": [[-1.521, 3.206, -15.08], [1.43, 3.585, -14.928], [-4.603, 5.862, -14.893], [-1.712, 6.334, -14.812], [0.281, 5.407, -13.211], [3.404, 2.949, -13.042], [0.679, 2.372, -12.914], [-2.815, 5.158, -12.885], [-1.533, 3.144, -12.5], [-1.547, 7.949, -10.51], [1.491, 2.66, -10.396], [-3.041, 5.325, -10.393], [0.012, 5.325, -10.45], [-1.554, 2.697, -10.258], [3.053, 3.545, -9.807], [-4.617, 6.201, -9.84], [-1.532, 6.207, -9.757], [0.009, 3.552, -9.711], [-3.091, 3.574, -9.704], [-4.62, 6.206, -7.907], [3.065, 3.541, -7.883], [-1.538, 6.211, -7.882], [0.007, 3.556, -7.845], [-3.084, 3.563, -7.841], [-3.086, 7.097, -7.263], [-0.003, 1.764, -7.263], [-4.624, 4.446, -7.244], [1.543, 4.442, -7.234], [-1.535, 4.442, -7.229], [-0.002, 1.768, -5.359], [-4.62, 4.444, -5.352], [-3.082, 7.102, -5.361], [1.54, 4.44, -5.346], [-1.537, 4.442, -5.346], [1.536, 0.889, -4.72], [-3.079, 3.554, -4.718], [-1.542, 6.218, -4.719], [3.075, 3.549, -4.72], [0.0, 3.547, -4.721], [1.538, 0.888, -2.832], [-3.076, 3.552, -2.832], [-1.538, 6.215, -2.832], [3.076, 3.552, -2.832], [0.0, 3.552, -2.832], [-3.076, 5.327, -2.209], [-1.538, 2.664, -2.209], [0.0, 5.327, -2.209], [0.0, 0.0, -2.209], [1.538, 2.664, -2.209], [-3.076, 5.327, -0.315], [-1.538, 2.664, -0.315], [0.0, 5.327, -0.315], [0.0, 0.0, -0.315], [1.538, 2.664, -0.315], [1.538, 0.888, 0.315], [-3.076, 3.552, 0.315], [-1.538, 6.215, 0.315], [3.076, 3.552, 0.315], [0.0, 3.552, 0.315], [1.538, 0.888, 2.203], [-3.076, 3.552, 2.203], [-1.538, 6.215, 2.203], [3.076, 3.552, 2.203], [0.0, 3.552, 2.203], [0.0, 1.776, 2.826], [-4.614, 4.44, 2.826], [-3.076, 7.103, 2.826], [1.538, 4.44, 2.826], [-1.538, 4.44, 2.826], [0.0, 1.774, 4.72], [-4.614, 4.439, 4.718], [-3.075, 7.102, 4.718], [1.537, 4.438, 4.718], [-1.539, 4.44, 4.719], [1.541, 0.887, 5.353], [-3.077, 3.55, 5.351], [-1.537, 6.215, 5.351], [3.074, 3.549, 5.352], [-0.0, 3.551, 5.352], [-0.003, 3.552, 7.236], [-3.081, 3.549, 7.236], [3.074, 3.546, 7.238], [-1.533, 6.215, 7.238], [-4.608, 6.213, 7.24], [0.003, 0.004, 7.853], [-1.541, 2.66, 7.851], [-3.063, 5.323, 7.86], [-0.005, 5.325, 7.87], [1.531, 2.658, 7.869], [-1.576, 2.655, 9.728], [0.033, 0.04, 9.744], [-3.026, 5.28, 9.758], [1.494, 2.664, 9.767], [-0.018, 5.314, 9.778], [3.065, 3.544, 10.403], [-4.569, 6.176, 10.418], [-1.53, 6.265, 10.431], [-3.083, 3.516, 10.431], [-0.047, 3.536, 10.423], [3.02, 1.797, 11.809], [-4.538, 4.226, 12.142], [0.237, 3.956, 12.379], [-1.741, 2.234, 12.377], [4.185, 2.784, 14.078], [-1.698, 5.066, 14.295], [1.165, 5.611, 14.32], [1.269, 2.451, 14.396], [-2.855, 6.969, 16.023], [0.175, 4.266, 16.085], [-4.618, 4.721, 16.022], [-1.504, 2.014, 16.078], [1.377, 2.5, 17.871], [-1.719, 5.183, 17.868], [4.284, 2.922, 17.879], [1.199, 5.587, 17.889], [-2.873, 6.957, 19.692], [0.204, 4.3, 19.681], [-4.576, 4.698, 19.686], [-1.508, 2.029, 19.69], [1.37, 2.525, 21.513], [-1.708, 5.166, 21.486], [4.29, 2.931, 21.514], [1.196, 5.574, 21.506], [-2.852, 6.909, 23.301], [0.164, 4.313, 23.318], [-4.567, 4.681, 23.322], [-1.522, 2.046, 23.341]]}}], "notes_on_the_results": {"notes": ["the search could add or remove atoms at the chemical potentials given, as if from a reservoir, and the interface energy includes what that gained; had the two crystals been their only source, with pure elements left over, the same cells would give 2.02 J/m², or less if those elements reacted in turn"]}, "run_times": ["structure search with the learned potential PET-MAD, 4 runs (127 to 170 atoms): 683 to 1,257 s each on 16 vCPUs (AMD EPYC).", "r²SCAN relaxation in our DFT code, 4 runs (127 to 170 atoms): 61 to 343 s each on 16 vCPUs (AMD EPYC, Intel Xeon).", "r²SCAN single point in our DFT code (170 atoms): 427 s on 16 vCPUs (AMD EPYC).", "r²SCAN single point in our DFT code, 3 runs (127 to 166 atoms): 121 to 233 s each on 16 vCPUs (AMD EPYC, Intel Xeon)."]}